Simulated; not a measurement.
{"formula": "Ca6InO8", "space_group": "Fm-3m", "property": "optical response and colour of a metal", "method": {"name": "r²SCAN", "program": "dft", "known_error": "In our tests on 21 metals, its reflectance near 633 nm missed the measured one by 4 percentage points in the median, but by 19 to 28 in copper, TiN and AuAl₂, and in an earlier test by 38 in VN."}, "notes": ["The spectrum is that of independent particles, without local fields or spin–orbit coupling. The free electrons' damping isn't calculated, but taken as 0.1 eV. The transitions between bands are smeared by 0.1 eV, and their lifetimes, which would smooth peaks and dips, are left out.", "A reflectance is a flat surface's at normal incidence, and the colour is that of its mirror reflection in daylight. They and ε are means over polarisations. The film is free-standing and has that mean ε, and the sunlight is AM1.5G. The sphere is far smaller than the wavelength, and a value for a range is a mean over photon energy. The dip is the lowest clear local minimum from 390 to 750 nm, and its place is only rough.", "These are the figures of the magnetic order that is given, and can change much with that order. The plasma energy and colour can be far off if the moments are false.", "The lowest plasmon is taken as the first energy at which ε₁ rises through zero with an ε₂ under 2, or under 5 if that zero is sharp. The strongest peak of energy loss can lie far higher.", "The remaining notes are on the crystal's structure and ground state.", "Without a U, r²SCAN can turn an insulating oxide or halide with moments into a metal.", "r²SCAN can give a metal moments that are too large, or that the real one lacks, and can choose the wrong order."], "caution": "The crystal's structure or ground state is in some doubt; see the notes after the results.", "values": {"unscreened_plasma_energy_of_free_electrons_eV": 0.79, "lowest_plasmon_eV": 0.67, "interband_onset_eV": null, "width_of_clear_window_above_plasmon_eV": 0.0, "reflectance_percent": {"450 nm": 7, "550 nm": 13, "633 nm": 10, "650 nm": 9}, "permittivity_at_633_nm": {"ε1": 3.6, "ε2": 0.4}, "dip_in_reflectance": {"wavelength_nm": 440, "reflectance_percent": 1}, "interband_ε2": {"0.5 eV": 2.1, "0.75 eV": 1.4, "1 eV": 1.7, "1.25 eV": 0.34, "1.5 eV": 0.31, "2 eV": 0.45, "3 eV": 0.0, "5 eV": 0.47}, "colour_CIELAB": {"L*": 42, "a*": -12, "b*": 11, "C*": 17}, "sunlight_absorbed_by_an_opaque_piece_percent": 90, "daylight_through_a_10_nm_film_percent": 85, "absorption_of_a_small_sphere_in_water_um2_per_um3": {"400 to 700 nm": 6.5, "700 to 1350 nm": 2.7}, "mean_interband_ε2_from_800_to_2500_nm": 1.1}, "structure": {"cell": {"a": 9.539}, "sites": [["Ca", "24d", 0, 0.25, 0.25], ["In", "4a", 0, 0, 0], ["O", "8c", 0.25, 0.25, 0.25], ["O", "24e", 0.2278, 0, 0]], "relaxed_in": "r²SCAN", "starting_structure": "a calculated one from the Alexandria database"}, "ground_state": {"method": "r²SCAN", "program": "dft", "energy_above_hull_meV_per_atom": 80, "magnetic_order": "ferromagnetic", "kind_of_order_is_decided_in_this_method": false}, "notes_on_the_results": {"notes": ["With the transitions between bands, the lowest plasmon lies at 0.67 eV, where the mean ε₁ rises through zero and ε₂, with the free electrons' part, is 1.9.", "Up to 8 eV, the mean ε₂ of the transitions between bands has local peaks of 2.6 at 2.6 eV and 2.4 at 6.4 eV. It is already over 1 at 0.3 eV, the lowest energy that is looked at, so no onset is given. But it falls under 1 higher up. Counting only energies below 5 eV, it stays there longest from 2.79 eV, and that stretch ends at 5.46 eV. It is over 1 at the plasmon, so no clear window, in which it would stay under 1, opens there.", "Between 0.5 and 5 eV, a small sphere of it in water absorbs with its most prominent peak at 2.68 eV, where its cross-section for each volume is 22 μm² per μm³ and ε is 1.6 + 2.4i. The sphere's plasmon needs ε₁ near −3.5 and a small ε₂.", "The remaining notes are on the crystal's structure and ground state.", "The magnetic order is undecided, since the lowest states are too close to rank with confidence.", "The ground state's Fermi level lies about 0.2 eV below a gap of about 3.8 eV, with 1 hole between them for every 15 atoms."]}, "run_times": {"this_property": ["r²SCAN single point with independent-particle optics (15 atoms, 8×8×8 k-mesh, 97 empty bands, spin-polarised): 3.8 min on 16 vCPUs (AMD EPYC)."]}}